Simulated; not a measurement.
{"formula": "Cs2HfBi2", "space_group": "Ibam", "property": "electric field gradients and quadrupole couplings", "method": {"name": "r²SCAN+rVV10", "program": "dft", "known_error": "In our tests on 74 crystals, 83 quadrupole couplings of various elements lay typically 10% from the measured ones, and within 25% four times in five, though small ones can be far off."}, "notes": ["The gradients are for atoms at rest. Vzz is the tensor's principal value of largest size. A coupling is the size of eQVzz/h, for the isotope's tabulated quadrupole moment Q (Stone, IAEA, INDC(NDS)-0833, 2021, and for Bi arXiv:2503.19488). The gradients are calculated with harder PAW data than usual, which can change the gradients at elements other than Bi by about a tenth.", "Spin–orbit coupling is left out, which can move the gradients at and beside Hf and Bi. In our tests it moved some heavy elements' by next to nothing, and Bi's in Bi₂Se₃ by over half.", "The remaining notes are on the crystal's structure and ground state.", "The ground state's two gaps alone don't show whether spin–orbit coupling has inverted the bands.", "Without spin–orbit coupling, the gap in r²SCAN+rVV10 of a compound of Pb, Bi or Po can be far wider than the real one, as it is in PbTe and Bi₂Te₃."], "structure": {"cell": {"a": 8.337, "b": 15.682, "c": 7.301}, "sites": [["Cs", "8j", 0.1512, 0.3497, 0], ["Hf", "4a", 0, 0, 0.25], ["Bi", "8j", 0.1838, 0.1018, 0]], "relaxed_in": "r²SCAN+rVV10", "starting_structure": "a guess, made by putting other elements into another crystal's structure, and relaxing or resizing it with learned potentials"}, "values": {"sites": {"Cs": {"Vzz_1e21_V_per_m2": -3.28, "asymmetry": 0.53, "isotope": "133Cs", "quadrupole_coupling_size_MHz": 0.272, "highest_NQR_line_MHz": 0.057}, "Hf": {"Vzz_1e21_V_per_m2": -12.4, "asymmetry": 0.06, "isotope": "177Hf", "quadrupole_coupling_size_MHz": 1010, "highest_NQR_line_MHz": 216}, "Bi": {"Vzz_1e21_V_per_m2": 34.7, "asymmetry": 0.15, "Vzz_axis": "at 89° to its shortest bond (to Hf)", "isotope": "209Bi", "quadrupole_coupling_size_MHz": 354, "highest_NQR_line_MHz": 59.0}}}, "ground_state": {"method": "r²SCAN+rVV10", "program": "dft", "energy_above_hull_meV_per_atom": 0, "magnetic_order": "none"}, "notes_on_the_results": {"notes": ["By Löwdin's projections, Bi's p orbital along the axis of Vzz holds 1.26 electrons, and the two across it 1.31 each on average. These counts move charge from anions to cations, so they compare only between sites with like neighbours, and to about 0.03 electron. In our tests an imbalance of under 0.2 electron followed the gradient poorly."]}, "run_times": {"this_property": ["r²SCAN+rVV10 single point with electric field gradients (10 atoms, 75 k-points, 800 eV cutoff): 2.3 min on 4 vCPUs (Intel Xeon).", "r²SCAN+rVV10 single point (10 atoms, 75 k-points): 84 s on 4 vCPUs (Intel Xeon).", "Together these used 15 vCPU-minutes."]}}